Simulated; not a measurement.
{"formula": "MgCN2", "space_group": "P6_3/mmc", "property": "Seebeck coefficient against doping and temperature", "of": {"carriers": "electrons"}, "method": {"name": "Boltzmann equation at a constant relaxation time, on r²SCAN's bands with spin–orbit coupling", "program": "The DFT code and BoltzTraP2 26.3.1", "known_error": "In our only tests with gaps over 1 eV in r²SCAN, on three oxides and TiCoSb, whose gaps reach 2.2 eV, it fell short of all 14 measured coefficients, typically by a third. Our checks add no k-points between the lines that a note describes, so a value can occasionally be off by several times what they show, above all where many bands cross near an edge, as in a supercell."}, "notes": ["Each mass is that of one parabolic band with as many electrons and the same conductivity or Seebeck coefficient.", "The values without an axis are for grains of all orientations side by side.", "While one sign of carrier conducts, the coefficient depends on how the relaxation time changes with energy, and not on its length. The second set of values has scattering in proportion to the density of states, which in doped crystals missed measurements by more, nearly always falling short, and sometimes had the wrong sign.", "Doping only moves the Fermi level in the static crystal's bands, which is crude at 10²¹ per cm³. Phonon drag and polarons are left out, and whether the crystal can be so doped or so heated isn't calculated.", "The remaining notes are on the crystal's structure and ground state.", "The gap in r²SCAN is typically 20 to 30% too narrow, by our tests."], "caution": "Some of these results are doubtful; see the notes after them.", "values": {"net_doping_per_cm3": [1e+18, 1e+19, 1e+20, 1e+21], "seebeck_coefficient_microvolt_per_K": {"300 K": [-578, -381, -193, -61], "600 K": [-672, -474, -280, -114], "900 K": [-727, -529, -333, -152]}, "seebeck_coefficient_with_scattering_by_density_of_states_microvolt_per_K": {"300 K": [-532, -336, -152, -32], "600 K": [-620, -422, -229, -72], "900 K": [-674, -476, -281, -111]}, "seebeck_coefficient_by_axis_microvolt_per_K": {"a": {"300 K": [-578, -381, -192, -58], "600 K": [-669, -471, -276, -108], "900 K": [-721, -523, -326, -145]}, "c": {"300 K": [-578, -381, -193, -62], "600 K": [-674, -476, -282, -118], "900 K": [-731, -533, -337, -157]}}, "conductivity_over_relaxation_time_1e18_per_ohm_m_s": {"300 K": [0.038, 0.38, 3.7, 36], "600 K": [0.037, 0.37, 3.6, 35], "900 K": [0.035, 0.35, 3.5, 34]}, "conductivity_over_relaxation_time_by_axis_1e18_per_ohm_m_s": {"a": {"300 K": [0.023, 0.23, 2.2, 21], "600 K": [0.022, 0.22, 2.2, 20], "900 K": [0.021, 0.21, 2.1, 19]}, "c": {"300 K": [0.067, 0.67, 6.7, 65], "600 K": [0.066, 0.66, 6.6, 64], "900 K": [0.065, 0.65, 6.5, 64]}}, "fermi_level_above_the_conduction_band_bottom_eV": {"300 K": [-0.11, -0.05, 0.02, 0.18], "600 K": [-0.27, -0.15, -0.03, 0.16], "900 K": [-0.46, -0.28, -0.09, 0.14]}, "conductivity_mass_in_electron_masses": {"300 K": [0.75, 0.75, 0.76, 0.79], "600 K": [0.77, 0.77, 0.77, 0.81], "900 K": [0.8, 0.8, 0.8, 0.83]}, "seebeck_mass_in_electron_masses": {"300 K": [1.9, 1.9, 1.9, 2.1], "600 K": [2.0, 2.0, 2.0, 2.1], "900 K": [2.0, 2.0, 2.0, 2.1]}, "highest_power_factor_over_relaxation_time_1e10_W_per_m_K2_s": {"300 K": 15, "600 K": 45, "900 K": 79}, "doping_at_that_power_factor_per_cm3": {"300 K": 3e+20, "600 K": 9e+20, "900 K": 1e+21}, "seebeck_coefficient_at_that_power_factor_microvolt_per_K": {"300 K": -128, "600 K": -123, "900 K": -152}, "gap_of_these_bands_eV": 4.17}, "structure": {"cell": {"a": 3.263, "c": 9.421}, "sites": [["Mg", "2a", 0, 0, 0], ["C", "2c", "1/3", "2/3", 0.25], ["N", "4f", "1/3", "2/3", 0.1202]], "relaxed_in": "r²SCAN", "starting_structure": "a calculated one from the Alexandria database"}, "ground_state": {"method": "r²SCAN", "program": "dft", "energy_above_hull_meV_per_atom": 0, "magnetic_order": "none"}, "notes_on_the_results": {"notes": ["The bands have a gap of 4.17 eV, against a gap of 4.18 eV without spin–orbit coupling.", "Within 0.3 eV of their bottom, the conduction bands have minima at M (3 valleys). Valleys with a barrier of under 15 meV between them count as one. Where two bands cross, the interpolation can make the crossing look like a valley.", "The sums count the calculated bands' states within 1.2 eV of the band edges, with BoltzTraP2's limit on the Fermi function's argument (fd._FD_XMAX) set to 60. For the second set, our script finds the mean squared velocity at each energy in bins of 0.005 meV, on up to eight randomly shifted k-meshes.", "BoltzTraP2 interpolated the bands from 540 k-points that symmetry leaves distinct, and misses further points near the edges by about 1 meV. The crystal's lattice planes lie up to 9.4 Å apart, so each k-point near a band edge was put on a line of 16 across the zone, at right angles to those planes. As a check, the sums were repeated with lines of half as many, and with a Fourier series that is smoother from one line to the next, each time with other random shifts. That changes the given tables of Seebeck coefficients and conductivities by 2% or less, with a coefficient's size taken as at least 86 μV/K and at most 500.", "The highest power factor is sought among the dopings of 10¹⁷ to 10²¹ per cm³ that give the coefficient the carriers' own sign, and leave the Fermi level within 0.5 eV of the gap. At 900 K it is still rising at one of those limits."]}, "run_times": {"this_property": ["r²SCAN+SOC single point with band energies, 2 runs (8 atoms, 147 k-points): 4 s (bands at 57 k-points) and 9 s (bands at 128 k-points) on 16 vCPUs (AMD EPYC).", "r²SCAN+SOC single point with band energies (8 atoms, 147 k-points, bands at 26 k-points): 7 s on 4 vCPUs (AMD EPYC).", "r²SCAN+SOC single point with band energies, 2 runs (8 atoms, 147 k-points): 39 s (bands at 187 k-points) and 43 s (bands at 188 k-points) on 4 vCPUs (Intel Xeon).", "BoltzTraP2, band interpolation and Boltzmann transport, 3 runs (8 atoms, 6 bands): from 19 s (360 irreducible k-points) to 32 s (540 irreducible k-points) on 4 vCPUs (AMD EPYC), summing to 80 s.", "BoltzTraP2, band interpolation and search for valleys (8 atoms, 6 bands, 171 irreducible k-points): 3 s on 4 vCPUs (AMD EPYC).", "Together these used 15 vCPU-minutes."]}}